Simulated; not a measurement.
{"formula": "Zr3Ni8In", "space_group": "R3m", "property": "plasma frequency and Fermi velocity", "method": {"name": "r²SCAN", "program": "The DFT code and BoltzTraP2 26.3.1", "known_error": "In our tests on 28 metals, its plasma frequencies missed the measured ones by 13% in the median and were mostly too high, most of all in the magnets Fe and FeSn, at 1.7 and 2.6 times the measured."}, "notes": ["BoltzTraP2 interpolated the bands from 396 irreducible k-points. The sums over the Fermi surface are at 300 K, without spin–orbit coupling. The plasma frequency is Drude's, unscreened. All electrons are taken to have one mean free path λ, which isn't calculated. Correlations that make electrons heavier are left out.", "These are the figures of the magnetic order that is given, and can change much with that order."], "caution": "The crystal's structure or ground state is in some doubt; see the notes after the results.", "values": {"plasma_frequency_eV": 2.57, "rms_fermi_velocity_1e5_m_per_s": 2.25, "resistivity_times_mean_free_path_1e-16_ohm_m2": 17.8, "lowest_plasma_frequency_eV": 2.52, "highest_plasma_frequency_eV": 2.59, "resistivity_times_mean_free_path_along_best_axis_1e-16_ohm_m2": 17.4, "resistivity_times_mean_free_path_along_worst_axis_1e-16_ohm_m2": 18.7, "spin_polarisation_of_current_percent": 27}, "structure": {"cell": {"a": 4.869, "c": 23.914}, "sites": [["Zr", "3a", 0, 0, 0], ["Zr", "3a", 0, 0, 0.1261], ["Zr", "3a", 0, 0, 0.5087], ["Ni", "3a", 0, 0, 0.3161], ["Ni", "3a", 0, 0, 0.8166], ["Ni", "9b", 0.1653, 0.8347, 0.4016], ["Ni", "9b", 0.1683, 0.8317, 0.8986], ["In", "3a", 0, 0, 0.6326]], "relaxed_in": "r²SCAN", "starting_structure": "a calculated one from the Alexandria database"}, "ground_state": {"method": "r²SCAN", "program": "dft", "energy_above_hull_meV_per_atom": 32, "magnetic_order": "ferromagnetic", "kind_of_order_is_decided_in_this_method": false}, "notes_on_the_results": {"notes": ["The plasma frequency is 2.59 eV in the ab plane and 2.52 along c, with a root mean square of 2.57.", "The resistivity times λ is 17.4 × 10⁻¹⁶ Ω m² in the ab plane and 18.7 along c, with a harmonic mean of 17.8.", "The mean plasma frequency is 2.04 eV for the majority spin and 1.55 eV for the minority spin, which add in squares. In these sums the two spins have 0.35 and 0.32 states per eV and atom, with root-mean-square velocities of 2.48 and 1.97 × 10⁵ m/s. With one relaxation time, the current's spin polarisation is 27%, in favour of the majority spin.", "The remaining notes are on the crystal's structure and ground state.", "The magnetic order is undecided, since the lowest states are too close to rank with confidence. DFT often gives a metal weak moments that the real one lacks, so this one's may not be real."]}, "run_times": {"this_property": ["r²SCAN single point with band energies, 5 runs (12 atoms, 500 k-points, spin-polarised): from 18 s (bands at 58 k-points) to 2.0 min (bands at 144 k-points) on 16 vCPUs, summing to 6.9 min.", "BoltzTraP2, band interpolation and Boltzmann transport, 3 runs (12 atoms): from 6 s (18 bands, 58 irreducible k-points) to 9 s (19 bands, 396 irreducible k-points) on 4 vCPUs (AMD EPYC), summing to 22 s.", "Together these used 1.9 vCPU-hours."]}}